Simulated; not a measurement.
{"formula": "NaRhO2", "space_group": "R-3m", "property": "point defect", "of": {"defect": "Na on Rh's site"}, "method": {"name": "HSE06 supercell at one k-point, with the atoms held where r²SCAN left them after a search in PBEsol, and corrected for its size", "program": "VASP 6.6.1, with our DFT code for the band gap and the permittivities, and pydefect 0.10.1 for the correction"}, "notes": ["Charges from +4 to −2 were calculated, in a supercell of 80 atoms whose images lie 10.3 Å apart. There, at one mean-value k-point, away from Γ, VASP relaxed 23 defect structures with PBEsol, and then, with r²SCAN, the best at each charge that the defect held. A relaxation stops, often at its first step in the second functional, once it is predicted to gain under 4 meV more in the first or 8 meV in the second, and that gain is counted. One that runs out of steps may have up to 50 meV left. The size correction (after Kumagai and Oba) uses a static permittivity of 6.0 to 11.0 by axis.", "Each charge's spin was chosen at a k-point that splits degenerate levels, and in PBEsol unless another came close there, so a higher one may be the true one. Only the nearest neighbours are listed, so longer bonds may be left out.", "In such a compound of Rh, HSE06's gap may be too wide as well as too narrow, and the levels' depths err with it.", "The remaining notes are on the crystal's structure and ground state.", "In our tests on compounds of Rh, Ir, Pd, Pt or Au with oxygen or a halogen, the gap in r²SCAN was typically 30 to 50% narrower than HSE06's, which may itself be too wide."], "caution": "Some of these results are doubtful; see the notes after them.", "structure": {"cell": {"a": 3.116, "c": 15.318}, "sites": [["Na", "3a", 0, 0, 0], ["Rh", "3b", 0, 0, 0.5], ["O", "6c", 0, 0, 0.2337]], "relaxed_in": "r²SCAN", "starting_structure": "a measured one from the Crystallography Open Database"}, "values": {"host_band_gap_eV": 3.22, "stable_charges": [1, 0, -1, -2], "transition_levels": [{"charges": "+1/0", "above_valence_band_eV": 0.64, "below_conduction_band_eV": 2.58}, {"charges": "0/-1", "above_valence_band_eV": 0.91, "below_conduction_band_eV": 2.31}, {"charges": "-1/-2", "above_valence_band_eV": 1.44, "below_conduction_band_eV": 1.78}]}, "ground_state": {"method": "r²SCAN", "program": "our DFT code", "energy_above_hull_meV_per_atom": 0, "magnetic_order": "none"}, "notes_on_the_results": {"notes": ["VASP then ran HSE06 on five of the defect's structures and on the perfect cell, with the atoms held. Those are the states that were stable in r²SCAN or might become so, and the hybrid hasn't tested any other charge. The valence-band top is the perfect cell's highest level, moved by r²SCAN's step from its k-point to the true top, and the gap of 3.2 eV is HSE06's by our DFT code.", "As the Fermi level rises through the gap, the defect's charge goes from +1 to 0, then −1, then −2. (+1/0) lies 0.64 eV above the valence-band top and 2.58 eV below the conduction-band bottom. (0/−1) lies 0.91 eV above the valence-band top and 2.31 eV below the conduction-band bottom. (−1/−2) lies 1.44 eV above the valence-band top and 1.78 eV below the conduction-band bottom.", "Counting from the valence-band top, the study from r²SCAN's energies, in the same gap, has (+1/0) at 1.03 eV; (0/−1) at 1.46 eV; (−1/−2) at 1.96 eV.", "At a charge of −2, it has 6 O at 2.25 Å, where Rh had 6 O at 2.07 Å. At a charge of −1, with one unpaired electron and 46% of the atoms' spin on one Rh, it has 6 O at 2.23 to 2.27 Å, where Rh had 6 O at 2.07 Å. At a charge of 0, with two unpaired electrons and 53% of the atoms' spin on three Rh and one O, it has 6 O at 2.25 Å, where Rh had 6 O at 2.07 Å. At a charge of +1, with three unpaired electrons, it has 6 O at 2.25 Å, where Rh had 6 O at 2.07 Å.", "At a charge of 0, HSE06 leaves a force of 0.7 eV/Å, net of any in the perfect cell, on an atom, so that state might gain up to some tenths of an eV by relaxing."], "on_the_method": {"known_error": "This sort of defect wasn't checked systematically, but donors' levels deeper than 0.1 eV were 0.3 eV from measured ones on average, and anion vacancies' 0.5 eV."}}, "run_times": {"this_property": ["Our DFT code, r²SCAN single point (4 atoms, 256 k-points): 4 s on 4 vCPUs (Intel Xeon).", "Our DFT code, HSE06 single point with band energies (4 atoms, 256 k-points, bands at 3 k-points): 19 s on 16 vCPUs (Intel Xeon).", "Our DFT code, r²SCAN single point with band energies (4 atoms, 500 k-points, bands at 4 k-points): 5 s on 4 vCPUs (Intel Xeon).", "Our DFT code, r²SCAN DFPT Γ-point phonons, permittivity and Born charges with their ground state (4 atoms, 432 k-points, further k-points of its own for the field's response): 22 s on 4 vCPUs (AMD EPYC).", "pydefect, finite-size charge corrections, 34 runs: 2 to 5 s each on 4 vCPUs, summing to 94 s.", "Its runs, timed or not, include those on the perfect crystal, and the semilocal search for the defect's structures."]}}